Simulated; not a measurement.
{"film": "amorphous In–Zn oxide (In:Zn = 1:1)", "defect": "one added H", "method": "Plane-wave PAW DFT in VASP 6.6.1, with the potentials In_d, Ga_d_GW, Zn, O and H, at 450 eV, in a periodic amorphous cell of about 72 metal atoms, made self-consistent at the one k-point (¼, ¼, ¼). Each run begins with a rough one in PBEsol, which in a charged cell gives a BRMIX warning, as it starts from neutral atoms. Every run is a single point at a structure that r²SCAN relaxed in our DFT code, in a cell that a learned potential had quenched. A defect's structure is a minimum from a search about one site. It needn't be the lowest there, nor its charge the stable one. The cell has one defect for about 100 O, and a uniform background cancels any charge. Its O are matched to the perfect film's by the least movement, which also names any vacant site, and a distance from the defect is from the nearest of that site and its H. r²SCAN and LAK are meta-GGAs, and HSE06 is a screened hybrid. A quadrupole coupling, as NMR sees it, is C_Q = eQV_zz/h, where V_zz is the largest principal value in size of the electric field gradient at the nucleus, with the atoms at rest and no spin. η is that tensor's asymmetry, from 0 to 1, and near 1 the sign of C_Q means little. Q is 2.85783 for ²H, −25.58 for ¹⁷O, 772 for ¹¹⁵In, 107 for ⁷¹Ga and 122 for ⁶⁷Zn, in mb (Pyykkö, Mol. Phys. 116, 1328, 2018), the last good to 8%. The cores are frozen, so their polarisation is left out. The atoms described are any H, any hydroxyl's O, the nearest metal to any H on metal and, where electrons are trapped, the nearby metal or pair of metals whose spheres gain most s electrons in r²SCAN. Beside an H, those must also match the metals that hold the electrons in our DFT code. If that leaves no O or no metal, the most changed one is added, which is that within 4 Å whose 1s level the defect moves most, up or down. In, Ga and Zn count as bonded to O within 2.65, 2.35 and 2.5 Å, and to H within 2.45, 2.2 and 2.25, and H to O within 1.3.", "film's_making": "The film is modelled by 7 cubic, periodic and stoichiometric cells of 162 atoms, with no surface and no hydrogen of their own. A learned potential cooled each from a melt, at 10 K/ps from 1,900 to 700 K, at no pressure. 5 more of this film's cells were dropped for beginning to crystallise. r²SCAN relaxed the cells to zero pressure, though a cube keeps a shear stress of about 1 GPa, and aged them: it put a vacancy (neutral, and +2) or a proton at each O, or a hydride beside each metal atom, relaxed, undid that and relaxed again, and kept any form that was over 0.04 eV lower with no O–O or metal–metal bond. A wider search can still find lower ones. A sputtered or ALD film isn't made so, and its structure may differ.", "known_errors": "Against PySCF's r²SCAN with all electrons in 11 small molecules, the gradients at In, Ga and Zn were on average 10 to 12% too small with the usual potentials, and 2 to 4% with semicore ones, which free the next s and p shells. With either they were about 4% too small at O, and 3% too large at H. In four cells of amorphous InGaZnO₄, semicore potentials raised In's by 10%, Ga's by 9% and Zn's by 4%. No value here is corrected for that. In five defects' cells with the usual potentials, a cutoff of 600 eV or four k-points moved an element's in r²SCAN by under 1% on average. No larger cell was tried, and no second code has repeated a film.", "lab_check": "Against seven measured couplings of Zn, Ga and O in crystalline oxides and hydroxides, r²SCAN's median miss was 20%, which misses our bar of 15%, LAK's 20% and HSE06's 18%. r²SCAN's were 20 to 26% too small at three Ga, 43% at the one Zn, and up to 17% too large at three O. With semicore potentials, which we tried afterwards, its median miss was 18%. We found none at In or H, or in a film.", "series": "Quadrupole couplings: added H atoms in amorphous In–Zn oxide (In:Zn = 1:1)", "cell": {"name": "cell 4, site 109", "atoms_with_no_defect": "In36 Zn36 O90", "side_Å": 12.76, "film's_density_g/cm³": 6.32}, "charge": "−1", "hydrogen_is": "a hydroxyl", "atoms_within_4_Å_of_the_defect_or_described_below,_by_their_numbers_in_this_cell,_xyz_in_Å": "H 162: 0.00 0.00 0.00; O 148: 0.48 -0.90 -0.01; O 111: -0.58 1.36 0.05; Zn 42: -0.28 1.38 2.08; In 1: 1.36 2.06 -0.68; In 32: -0.54 -2.19 -1.45; O 109: -2.14 -0.84 -1.42; Zn 65: 2.60 -1.00 0.26; In 24: 0.26 -2.09 1.87; In 20: -2.21 1.32 -1.43; O 153: -0.28 -0.35 2.99; O 73: 3.04 0.86 0.11; O 83: 1.57 0.96 -2.60; In 2: -3.03 -1.01 0.61; O 156: 1.35 2.33 1.92; O 97: -1.85 -2.68 1.22; O 89: 0.47 -3.47 0.12; O 157: -3.31 1.03 0.56; Zn 57: 2.09 -0.85 -2.79; O 82: 0.18 -1.51 -3.27; O 117: 2.42 -2.02 1.90; O 75: 2.90 -1.94 -1.40; Zn 36: 3.06 1.39 2.04; In 15: -0.57 4.26 -0.71", "about_this_form": ["In r²SCAN this form's highest filled level lies over the conduction edge or within 0.3 eV of it, so in a larger cell the band may take its electrons.", "Its H is bonded as at charge +1, and metals nearby trap the two further electrons. Except in Ga-rich films with no In, such forms nearly always lie over their site's form at +1 in HSE06, even with the Fermi level at the conduction edge.", "The film doesn't go back once this defect is undone, so its changes include a lasting rearrangement."], "nuclei": [{"nucleus": "²H of atom 162", "is": "a hydroxyl's H", "neighbours_(and_how_many_O_each_metal_has)": "nearest O at 1.022 and 1.48 Å; its O has Zn at 2.14 Å (4 O), In at 2.19 Å (5 O), In at 2.23 Å (6 O)", "C_Q_MHz": {"r²SCAN": 0.141, "LAK": 0.135, "HSE06": 0.14}, "η": {"r²SCAN": 0.03, "LAK": 0.04, "HSE06": 0.03}}, {"nucleus": "¹⁷O of atom 148", "is": "a hydroxyl's O", "neighbours_(and_how_many_O_each_metal_has)": "Zn at 2.14 Å (4 O), In at 2.19 Å (5 O), In at 2.23 Å (6 O); H at 1.022 Å", "from_the_defect_Å": 1.02, "in_the_perfect_film": "Zn at 2.16 Å (4 O), Zn at 2.27 Å (4 O), In at 2.30 Å (5 O), In at 2.35 Å (6 O), In at 2.40 Å (6 O)", "moved_from_there_Å": 0.47, "in_the_perfect_film_in_r²SCAN": {"C_Q_MHz": -1.72, "η": 0.9}, "C_Q_MHz": {"r²SCAN": -2.66, "LAK": -2.93, "HSE06": -2.64}, "η": {"r²SCAN": 0.84, "LAK": 0.72, "HSE06": 0.89}}, {"nucleus": "¹¹⁵In of atom 15", "is": "a metal with a share of the trapped electrons", "neighbours": "O at 2.16, 2.17 and 2.25 Å; nearest metal In at 2.93 Å", "from_the_defect_Å": 4.36, "in_the_perfect_film": "O at 2.05, 2.06, 2.09, 2.22 and 2.36 Å; nearest metal Zn at 3.21 Å", "moved_from_there_Å": 0.46, "s_electrons_gained_in_r²SCAN": 0.18, "in_the_perfect_film_in_r²SCAN": {"C_Q_MHz": 274, "η": 0.5}, "C_Q_MHz": {"r²SCAN": 231, "LAK": 241, "HSE06": 249}, "η": {"r²SCAN": 0.61, "LAK": 0.74, "HSE06": 0.68}}, {"nucleus": "¹¹⁵In of atom 1", "is": "a metal with a share of the trapped electrons", "neighbours": "O at 2.13, 2.18, 2.21, 2.22 and 2.62 Å; nearest metal In at 2.93 Å", "from_the_defect_Å": 2.56, "in_the_perfect_film": "O at 2.05, 2.13, 2.15, 2.16, 2.40 and 2.42 Å; nearest metal Zn at 2.94 Å", "moved_from_there_Å": 0.54, "s_electrons_gained_in_r²SCAN": 0.06, "in_the_perfect_film_in_r²SCAN": {"C_Q_MHz": -199, "η": 0.71}, "C_Q_MHz": {"r²SCAN": -237, "LAK": -232, "HSE06": -249}, "η": {"r²SCAN": 0.85, "LAK": 0.92, "HSE06": 0.86}}], "other_atoms_within_4_Å": {"columns": "the atom (and its neighbours), its distance from the defect in Å, C_Q in MHz in the perfect film in r²SCAN, the same here in r²SCAN, LAK and HSE06, and η here in r²SCAN", "rows": ["O 111 (In2Zn, was In3) 1.48 5.42 3.70 3.48 4.03 0.35", "Zn 42 (4 O) 2.52 27.1 -22.2 -22.5 -23.0 0.65", "In 32 (5 O) 2.68 201 137 135 145 0.56", "O 109 (In4) 2.70 -3.15 -2.96 -2.84 -3.08 0.49", "Zn 65 (4 O) 2.80 26.3 30.7 31.4 31.2 0.24", "In 24 (6 O) 2.82 -129 -93 -93 -97 0.41", "In 20 (6 O, was 5 O) 2.95 -188 -274 -273 -287 0.50", "O 153 (InZn3) 3.02 -2.52 1.85 -1.75 1.96 0.92", "O 73 (In2Zn2) 3.16 -2.77 2.34 2.27 2.48 0.81", "O 83 (In2Zn) 3.19 3.13 3.69 3.45 3.88 0.55", "In 2 (5 O) 3.26 180 178 177 191 0.62", "O 156 (InZn3) 3.31 3.94 2.28 2.08 2.45 0.93", "O 97 (In3Zn) 3.48 2.47 2.65 2.48 2.80 0.51", "O 89 (In3Zn) 3.50 -2.38 -3.13 -3.01 -3.15 0.51", "O 157 (In2Zn2) 3.52 -2.56 2.87 2.69 3.07 0.96", "Zn 57 (4 O) 3.58 28.5 26.0 26.5 26.6 0.82", "O 82 (InZn3) 3.61 3.20 -2.76 -2.58 -2.93 0.85", "O 117 (InZn2) 3.68 3.86 4.12 3.84 4.30 0.60", "O 75 (Zn4) 3.76 -1.12 -0.77 -0.77 -0.78 0.69", "Zn 36 (4 O) 3.93 27.8 23.6 24.0 24.0 0.40"]}, "run_times": ["r²SCAN ground state, with core levels and field gradients, in VASP, 2 runs (162 to 163 atoms): 439 to 961 s each on 16 vCPUs (Intel Xeon).", "LAK ground state, with core levels and field gradients, in VASP (163 atoms): 1,452 s on 16 vCPUs (Intel Xeon).", "HSE06 ground state, with core levels and field gradients, in VASP (163 atoms): 2,679 s on 16 vCPUs (Intel Xeon)."]}